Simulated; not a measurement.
{"formula": "SrZnOSe", "space_group": "P6_3mc", "property": "Seebeck coefficient against doping and temperature", "of": {"carriers": "holes"}, "method": {"name": "Boltzmann equation at a constant relaxation time, on r²SCAN's bands with spin–orbit coupling", "program": "The DFT code and BoltzTraP2 26.3.1", "known_error": "In our only tests with gaps over 1 eV in r²SCAN, on three oxides and TiCoSb, whose gaps reach 2.2 eV, it fell short of all 14 measured coefficients, typically by a third. Our checks add no k-points between the lines that a note describes, so a value can occasionally be off by several times what they show, above all where many bands cross near an edge, as in a supercell."}, "notes": ["Each mass is that of one parabolic band with as many holes and the same conductivity or Seebeck coefficient.", "The values without an axis are for grains of all orientations side by side.", "While one sign of carrier conducts, the coefficient depends on how the relaxation time changes with energy, and not on its length. The second set of values has scattering in proportion to the density of states, which in doped crystals missed measurements by more, nearly always falling short, and sometimes had the wrong sign.", "Doping only moves the Fermi level in the static crystal's bands, which is crude at 10²¹ per cm³. Phonon drag and polarons are left out, and whether the crystal can be so doped or so heated isn't calculated.", "The remaining notes are on the crystal's structure and ground state.", "The gap in r²SCAN is typically 20 to 30% too narrow, by our tests."], "values": {"net_doping_per_cm3": [1e+18, 1e+19, 1e+20, 1e+21], "seebeck_coefficient_microvolt_per_K": {"300 K": [449, 258, 114, 49], "600 K": [585, 389, 214, 93], "900 K": [668, 471, 283, 130]}, "seebeck_coefficient_with_scattering_by_density_of_states_microvolt_per_K": {"300 K": [375, 184, 40, 21], "600 K": [485, 289, 114, 36], "900 K": [560, 362, 177, 54]}, "seebeck_coefficient_by_axis_microvolt_per_K": {"a": {"300 K": [446, 256, 112, 49], "600 K": [583, 388, 214, 94], "900 K": [668, 471, 283, 131]}, "c": {"300 K": [478, 287, 131, null], "600 K": [599, 402, 219, null], "900 K": [null, null, null, null]}}, "conductivity_over_relaxation_time_1e18_per_ohm_m_s": {"300 K": [0.042, 0.4, 3.1, 21], "600 K": [0.03, 0.29, 2.6, 20], "900 K": [0.024, 0.24, 2.3, 18]}, "conductivity_over_relaxation_time_by_axis_1e18_per_ohm_m_s": {"a": {"300 K": [0.058, 0.56, 4.1, 28], "600 K": [0.04, 0.4, 3.6, 27], "900 K": [0.033, 0.32, 3.1, 25]}, "c": {"300 K": [0.0094, 0.093, 0.87, null], "600 K": [0.008, 0.08, 0.76, null], "900 K": [null, null, null, null]}}, "fermi_level_below_the_valence_band_top_eV": {"300 K": [-0.07, -0.01, 0.08, 0.26], "600 K": [-0.22, -0.09, 0.04, 0.25], "900 K": [-0.39, -0.21, -0.02, 0.22]}, "conductivity_mass_in_electron_masses": {"300 K": [0.67, 0.7, 0.92, 1.4], "600 K": [0.95, 0.96, 1.1, 1.4], "900 K": [1.2, 1.2, 1.2, 1.5]}, "seebeck_mass_in_electron_masses": {"300 K": [0.71, 0.73, 0.91, 1.6], "600 K": [1.0, 1.0, 1.2, 1.7], "900 K": [1.3, 1.3, 1.4, 1.7]}, "highest_power_factor_over_relaxation_time_1e10_W_per_m_K2_s": {"300 K": 5.8, "600 K": 18, "900 K": 31}, "doping_at_that_power_factor_per_cm3": {"300 K": 5e+20, "600 K": 7e+20, "900 K": 1e+21}, "seebeck_coefficient_at_that_power_factor_microvolt_per_K": {"300 K": 69, "600 K": 111, "900 K": 133}, "with_a_coefficient_of_at_least_100_microvolt_per_K": {"highest_power_factor_over_relaxation_time_1e10_W_per_m_K2_s": {"300 K": 4.2}, "doping_at_that_power_factor_per_cm3": {"300 K": 1e+20}, "seebeck_coefficient_at_that_power_factor_microvolt_per_K": {"300 K": 101}}, "gap_of_these_bands_eV": 2.54}, "structure": {"cell": {"a": 4.019, "c": 11.812}, "sites": [["Sr", "2b", "1/3", "2/3", 0], ["Zn", "2a", 0, 0, 0.2188], ["O", "2a", 0, 0, 0.059], ["Se", "2b", "1/3", "2/3", 0.298]], "relaxed_in": "r²SCAN", "starting_structure": "a calculated one, made by putting other elements into a structure from the Materials Project or the Crystallography Open Database and relaxing it with the learned potential PET-OMat"}, "ground_state": {"method": "r²SCAN", "program": "dft", "energy_above_hull_meV_per_atom": 0, "magnetic_order": "none"}, "notes_on_the_results": {"notes": ["The bands have a gap of 2.54 eV, against a gap of 2.64 eV without spin–orbit coupling.", "Within 0.3 eV of their top, the valence bands have maxima at Γ (one valley), at A (one valley, in one spin–orbit branch, 0.09 eV lower), at Γ (one valley, 0.15 eV lower) and at A (one valley, in one spin–orbit branch, 0.30 eV lower). Valleys with a barrier of under 15 meV between them count as one. Where the coupling parts the spins, a valley that is named for a point may lie beside it. Where two bands cross, the interpolation can make the crossing look like a valley.", "The sums count the calculated bands' states within 1.2 eV of the band edges, with BoltzTraP2's limit on the Fermi function's argument (fd._FD_XMAX) set to 60. For the second set, our script finds the mean squared velocity at each energy in bins of 0.005 meV, on up to eight randomly shifted k-meshes.", "BoltzTraP2 interpolated the bands from 102 k-points that symmetry leaves distinct, and misses further points near the edges by about 2 meV. The crystal's lattice planes lie up to 11.8 Å apart, so each k-point near a band edge was put on a line of 16 across the zone, at right angles to those planes. As a check, the sums were repeated with lines of half as many, and with a Fourier series that is smoother from one line to the next, each time with other random shifts. That changes the given tables of Seebeck coefficients and conductivities by 5% or less, with a coefficient's size taken as at least 86 μV/K and at most 500. Any that it changes by over 5%, or doesn't give, is null, as is an axis's coefficient wherever its conductivity is. So is any mass or power factor that rests on one, or itself changes by over 10%, or whose best doping isn't settled.", "The highest power factor is sought among the dopings of 10¹⁷ to 10²¹ per cm³ that give the coefficient the carriers' own sign, and leave the Fermi level within 0.5 eV of the gap. At 300 K its coefficient is under 100 μV/K in size, so the carriers' own conduction of heat would leave a poor thermoelectric."]}, "run_times": {"this_property": ["r²SCAN+SOC single point with band energies, 2 runs (8 atoms, 72 k-points): 9 s (bands at 36 k-points) and 10 s (bands at 27 k-points) on 16 vCPUs (AMD EPYC).", "r²SCAN+SOC single point with band energies (8 atoms, 72 k-points, bands at 9 k-points): 41 s on 4 vCPUs (Intel Xeon).", "r²SCAN+SOC single point with band energies (8 atoms, 72 k-points, bands at 56 k-points): 77 s on 4 vCPUs (Intel Xeon).", "BoltzTraP2, band interpolation and Boltzmann transport, 3 runs (8 atoms, 16 bands): from 23 s (102 irreducible k-points) to 26 s (70 irreducible k-points) on 4 vCPUs (AMD EPYC), summing to 74 s.", "BoltzTraP2, band interpolation and search for valleys (8 atoms, 16 bands, 52 irreducible k-points): 4 s on 4 vCPUs (AMD EPYC).", "Together these used 18 vCPU-minutes."]}}